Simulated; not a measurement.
{"formula": "ZrRhGe", "space_group": "Pnma", "property": "surface energy and work function", "of": {"face": "(0 0 1)", "termination": "Rh, with Ge at 0.36 Å beneath it as cut"}, "method": {"name": "r²SCAN on a slab", "program": "dft", "known_error": "In our r²SCAN tests, work functions were 0.2 eV too low on average and up to 0.7 (37 faces of 16 crystals), and five elements' mean surface energies within 21% of measurement; compounds' are untested."}, "notes": ["The surface stress is rough: in our test on one face of a metal, it went from 0.8 to 1.9 N/m with the mesh and the thickness.", "The slab is bare and stoichiometric. A learned potential (PET-OMat) chose its cut and starting positions, from which r²SCAN relaxed it. A reconstruction may have been missed, and no other thickness was tried."], "caution": "The crystal's structure or ground state is in some doubt; see the notes after the results.", "values": {"surface_energy_J_per_m2": 2.08, "work_function_eV": 4.38, "tensile_surface_stress_averaged_over_directions_N_per_m": 2.3, "outer_atoms_move_out_from_slab_middle_A": {"Rh": -0.25}}, "structure": {"cell": {"a": 6.628, "b": 3.998, "c": 7.569}, "sites": [["Zr", "4c", 0.0212, 0.25, 0.1922], ["Rh", "4c", 0.1449, 0.25, 0.5669], ["Ge", "4c", 0.2664, 0.25, 0.8858]], "relaxed_in": "r²SCAN", "starting_structure": "a calculated one from the Materials Project", "slab": {"atoms": 24, "thickness_A": 15.1, "surface_cell": {"a": 4.0, "b": 6.63, "gamma": 90.0}}}, "ground_state": {"method": "r²SCAN", "program": "dft", "energy_above_hull_meV_per_atom": 0, "magnetic_order": "none"}, "notes_on_the_results": {"notes": ["The cut breaks 15.1 Rh–Ge (2.49 Å), 15.1 Zr–Rh (2.95 to 3.17 Å), 7.5 Rh–Rh (2.95 Å), 7.5 Zr–Ge (2.83 Å) and 7.5 Zr–Zr (3.54 Å) bonds per nm², for the two new faces together.", "The remaining notes are on the crystal's structure and ground state.", "Learned potentials relaxed some other structures of this formula and put them higher, and DFT didn't calculate them, so one may still be lower."]}, "run_times": {"this_property": ["The learned potential PET-OMat, first guess at the structure, which DFT may not use (12 atoms): 7 s on 4 vCPUs (Intel Xeon).", "The learned potential PET-OMat, screening and relaxations of candidate slabs, 3 runs (at most 112 atoms): from 45 s (1 face) to 2.3 min (13 faces) on 16 vCPUs, summing to 4.0 min.", "r²SCAN relaxation in a fixed cell, 2 runs (cell with vacuum): 42 s (36 atoms, 40 k-points, 6 steps) and 57 s (24 atoms, 60 k-points, 8 steps) on 16 vCPUs (Intel Xeon).", "r²SCAN relaxation in a fixed cell (24 atoms, 50 k-points, cell with vacuum, 7 steps): 3.5 min on 4 vCPUs (Intel Xeon Platinum 8488C).", "r²SCAN single point, 4 runs: from 53 s (12 atoms, 1,120 k-points) to 3.6 min (36 atoms, 84 k-points, cell with vacuum) on 4 vCPUs, summing to 8.3 min.", "r²SCAN single point, 2 runs: 18 s (24 atoms, 126 k-points, cell with vacuum) and 20 s (12 atoms, 1,134 k-points) on 16 vCPUs.", "Together these used 2.5 vCPU-hours.", "These runs were for 3 cuts of its faces together."]}}